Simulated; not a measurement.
{"formula": "CuAgSn", "space_group": "F-43m", "property": "relaxed structure and formation energy", "method": {"name": "r²SCAN", "program": "dft", "known_error": "On alloys and other crystals with few anions or none in our tests, it missed measured formation enthalpies by 0.05 eV per atom and volumes by 1.5% on average. Its competing phases and elements may have used any of our builds. Put on one zero, their energies agreed within 0.13 meV per atom in nine of ten, but about one magnetic run in fifty ended in another state."}, "notes": ["A learned potential took the relaxation's first steps, and DFT finished it. No distortion of lower symmetry was looked for, except any that an order of spins or orbitals brings, so the crystal may be unstable against one.", "The values with spin–orbit coupling rest on a further run, with no atom moved. All the others leave it out.", "The hull is built from a list of measured and predicted phases of these elements, in the same method. Most of those were relaxed by a learned potential and then loosely by DFT, which in a few left the potential's cell as it was.", "In our tests the cohesive energies of 22 transition metals missed by 0.4 eV per atom on average, and a compound carries its elements' errors in proportion.", "The states at the Fermi level are averaged over about 0.1 eV.", "The formation energy is relative to fcc Cu, fcc Ag and grey Sn.", "Our list of phases has no other structure of this formula, so none was compared.", "r²SCAN puts grey tin, the reference for Sn, about 0.1 eV per atom too far below white tin, the metal (against the real difference in Mehl et al., arXiv:2010.07168). So a metal's formation energy can be about 0.1 eV too high for each Sn atom, as our fit to measured intermetallics also finds, with a wide scatter. That changes its energy above the hull only where elemental Sn is a competing phase."], "values": {"formation_energy_eV_per_atom": 0.086, "energy_above_hull_meV_per_atom": 86, "cohesive_energy_eV_per_atom": 3.26, "band_gap_eV": 0.0, "states_at_fermi_level_per_eV_per_atom": 0.34, "unenhanced_sommerfeld_coefficient_mJ_per_K2_per_mol_of_atoms": 0.81, "density_g_per_cm3": 8.39, "volume_Å3_per_atom": 19.14, "magnetic_order": "none", "formation_energy_with_spin_orbit_eV_per_atom": 0.088, "band_gap_with_spin_orbit_eV": 0.0, "states_at_fermi_level_with_spin_orbit_per_eV_per_atom": 0.34, "dimensions_of_bonding": 3, "is_polar": false, "nearest_neighbours_Å": {"Cu–Ag": 2.65, "Cu–Sn": 2.65}, "neighbours": {"Cu": "4 Ag at 2.65 Å and 4 Sn at 2.65 Å", "Ag": "4 Cu at 2.65 Å and 6 Sn at 3.06 Å", "Sn": "4 Cu at 2.65 Å and 6 Ag at 3.06 Å"}, "lowest_mixture_of_other_formulas": [{"formula": "Ag", "share_of_atoms": 0.333}, {"formula": "Cu", "share_of_atoms": 0.333}, {"formula": "Sn", "share_of_atoms": 0.333}], "energy_above_that_mixture_meV_per_atom": 86}, "structure": {"cell": {"a": 6.124}, "sites": [["Cu", "4a", 0, 0, 0], ["Ag", "4c", 0.25, 0.25, 0.25], ["Sn", "4d", 0.75, 0.75, 0.75]], "relaxed_in": "r²SCAN", "before_relaxation": {"source": "a calculated one from the Open Quantum Materials Database", "space_group": "F-43m", "cell": {"a": 6.186}, "sites": [["Cu", "4a", 0, 0, 0], ["Ag", "4c", 0.25, 0.25, 0.25], ["Sn", "4d", 0.75, 0.75, 0.75]]}}, "notes_on_the_results": {"notes": ["No lower state came from starting with parallel spins."]}, "run_times": {"relaxation_and_ground_state": ["The learned potential PET-MAD, first guess at the structure, which DFT may not use (3 atoms): 14 s on 4 vCPUs (AMD EPYC).", "r²SCAN single point, 4 runs (3 atoms): from 5 s (8×8×8 k-mesh, light settings) to 7 s (8×8×8 k-mesh, spin-polarised, light settings) on 4 vCPUs (AMD EPYC), summing to 25 s.", "r²SCAN relaxation, 2 runs (3 atoms, 4 steps): 6 s (9×9×9 k-mesh) and 14 s (15×15×15 k-mesh) on 4 vCPUs (AMD EPYC).", "r²SCAN single point with band energies (3 atoms, 9×9×9 k-mesh, bands at 132 k-points): 9 s on 4 vCPUs (AMD EPYC).", "r²SCAN single point with density of states (3 atoms, 13×13×13 k-mesh): 8 s on 4 vCPUs (AMD EPYC).", "r²SCAN+SOC single point with density of states (3 atoms, 13×13×13 k-mesh): 17 s on 4 vCPUs (AMD EPYC).", "Together these used 6.2 vCPU-minutes."]}}